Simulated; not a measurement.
{"formula": "V3PtN", "space_group": "Pmmm", "property": "magnetic ground state among collinear orders", "method": {"name": "r²SCAN", "program": "dft", "known_error": "On metals of V to Ni other than oxides and halides in our tests, it told rightly whether a magnet has a net moment or is an antiferromagnet in 82 of 96, made strong magnets' net moments 14% too large on average, and gave moments to 13 of 22 that have no magnetic order. Its competing phases and elements may have used any of our builds. Put on one zero, their energies agreed within 0.13 meV per atom in nine of ten, but about one magnetic run in fifty ended in another state."}, "notes": ["The moments are spins alone, and a site's is that within a sphere whose radius is about 0.4 of its atom's shortest bond.", "A label such as V1 counts that element's sites, in the structure's order.", "The values with spin–orbit coupling rest on a further run, with no atom moved and the spins started along c. All the others leave it out.", "Plain r²SCAN's moments in the antiferromagnetic metals that we tested were about right where the measured ones are large, but 1 to 2 μB too high where those are about 2 μB or less. Plain r²SCAN also gives moments, small or large, to many metals that have no magnetic order."], "caution": "Some of these results are doubtful; see the notes after them.", "structure": {"cell": {"a": 2.758, "b": 3.947, "c": 5.55}, "sites": [["V", "1a", 0, 0, 0], ["V", "2t", 0.5, 0.5, 0.2598], ["Pt", "1c", 0, 0, 0.5], ["N", "1e", 0, 0.5, 0]], "relaxed_in": "r²SCAN", "starting_structure": "a calculated one from the Alexandria database"}, "values": {"magnetic_order": "antiferromagnetic", "kind_of_order_is_decided_in_this_method": true, "net_moment_μB_per_formula_unit": 0.0, "site_moments_μB": {"V1": [0.87, -0.87], "V2": [0.89, -0.89]}, "with_spin_orbit": {"sizes_of_spin_moments_μB": {"V": 0.86}}, "without_it_on_the_same_k_points": {"sizes_of_spin_moments_μB": {"V": 0.87}}, "list_of_orders": [{"order": "the ground state's order (spins opposed in none of the V2–V2 pairs at 2.71 Å, all of the V1–V1 pairs at 2.76 Å, 2/3 of the V2–V2 pairs at 2.76 Å, half of the V1–V2 pairs at 2.77 Å, all of the V2–V2 pairs at 3.91 Å and all of the V1–V1 pairs at 3.94 Å)", "energy_meV_per_magnetic_atom": -29}, {"order": "spins opposed in none of the V2–V2 pairs at 2.71 Å, 1/3 at 2.76 Å and all at 3.91 Å (0.7 μB on only 2/3 of the V)", "energy_meV_per_magnetic_atom": -25}, {"order": "spins opposed in none of the V2–V2 pairs at 2.71 Å, all of the V1–V1 pairs at 2.76 Å, 2/3 of the V2–V2 pairs at 2.76 Å, half of the V1–V2 pairs at 2.77 Å, all of the V2–V2 pairs at 3.91 Å and none of the V1–V1 pairs at 3.94 Å (0.7 μB on V)", "energy_meV_per_magnetic_atom": -23}, {"order": "parallel spins on V2 with V1 opposed (0.2 μB on only 2/3 of the V)", "energy_meV_per_magnetic_atom": 0}]}, "ground_state": {"method": "r²SCAN", "program": "dft", "energy_above_hull_meV_per_atom": 83}, "notes_on_the_results": {"notes": ["By their coarse meshes of k-points, the list's energies can be several meV off.", "The crystal lies 83 meV per atom above another structure of this formula, one built by analogy with a form of Mn₃PtN, in space group Pm-3m.", "Spins are parallel out to 2.67 Å, and opposed in all of the V1–V1 pairs at 2.76 Å and in all of the V2–V2 pairs at 2.76 Å. The spins form alternating (110) layers, 2.3 Å apart. The pairs that N bridges at over 140° are V–N–V at 3.95 Å (180°) and 3.99 Å (180°), all opposed.", "This is the lowest state found from 19 collinear starts. The list's distances and energies, per V, are from rougher runs with fewer k-points, on the structure relaxed from parallel spins. With the two compared states relaxed and with the full k-points, this state lies 44 meV per V below the state with weak moments. The list leaves out further states, from −19.4 up.", "In its magnetic order, a distortion strains the crystal by up to 0.6%, which is averaged out in the structure that is given."]}}